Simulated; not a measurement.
{"formula": "Y4RhZn2Al", "space_group": "R-3m", "property": "orbital make-up of the electronic states", "method": {"name": "r²SCAN, with Löwdin's projections of the states", "program": "our DFT code", "known_error": "In our tests on 61 crystals, our DFT code and VASP agreed within 0.05 eV on a centre and 1 point on a share nine times in ten, but another choice of orbitals often changes a share by 10 to 60% of itself, and typically moves a centre by 0.1 eV, or by 0.3 for an early metal's d and 0.7 for a metal's p."}, "notes": ["Our DFT code projects the states on free atoms' orbitals, made orthogonal by Löwdin's method, and our own script averages over energy, so counts and shares are approximate.", "A shell's centre is the mean energy of the middle 80% of its filled states, over all its element's atoms, and its marks are the means around their 10% and 90% points. Its count includes its share of the bonds, so a formally empty shell has one too.", "In our tests against measurement (in arXiv:1505.05245 and arXiv:2007.11150), r²SCAN put the d states of Zn and Cd 1.6 to 3.2 eV too high.", "Energies are from the Fermi level, and states are counted down to −12 eV, or −17 for Y 4d, Zn 3d and Al 3p. A shell may have gaps between its marks, so its centre is a mean and needn't be a level. Weight in a distant band can pull a mark far out, and the centre too.", "Densities of states are of both spins, and are converged to about 5%, except beside narrow peaks and in dips. Those at the Fermi level are averaged over about 0.1 eV, so beside a steep edge they take in its tail.", "The rest of the states lies in shells that aren't named, such as most elements' outer s, or in no orbital, as between the atoms. Most metals' empty p shells aren't projected on, so their neighbours' counts and shares take in part of that weight.", "The d shell of Y is wide enough to take in part of the neighbours' states, so its weight in the filled states and at the Fermi level can be too high."], "values": {"filled_shells": {"Y 4d": {"electrons_per_atom": 2.3, "centre_eV": -2.0, "lower_mark_eV": -4.6, "upper_mark_eV": -0.3}, "Rh 4d": {"electrons_per_atom": 8.4, "centre_eV": -2.46, "lower_mark_eV": -2.9, "upper_mark_eV": -1.7}, "Zn 3d": {"electrons_per_atom": 9.9, "centre_eV": -7.35, "lower_mark_eV": -7.4, "upper_mark_eV": -7.3}, "Al 3p": {"electrons_per_atom": 2.6, "centre_eV": -1.95, "lower_mark_eV": -4.7, "upper_mark_eV": -0.7}}, "states_at_the_fermi_level_per_eV_per_atom": 0.54, "mean_states_per_eV_per_atom_in_ranges_from_the_fermi_level": {"−1.5 to 0 eV": 0.58, "−0.3 to 0 eV": 0.59, "0 to 0.3 eV": 0.48, "0 to 1.5 eV": 0.7}, "shares_at_the_fermi_level_percent": {"Y 4d": 66, "Al 3p": 8, "Rh 4d": 5, "Zn 3d": 1, "the rest": 20}, "states_at_the_fermi_level_per_eV_per_atom_of_its_element": {"Y 4d": 0.72, "Rh 4d": 0.23, "Zn 3d": 0.014, "Al 3p": 0.35}}, "structure": {"cell": {"a": 5.004, "c": 24.413}, "sites": [["Y", "6c", 0, 0, 0.1193], ["Y", "6c", 0, 0, 0.3706], ["Rh", "3a", 0, 0, 0], ["Zn", "6c", 0, 0, 0.2439], ["Al", "3b", 0, 0, 0.5]], "relaxed_in": "r²SCAN", "starting_structure": "a calculated one from the Alexandria database"}, "ground_state": {"method": "r²SCAN", "program": "our DFT code", "energy_above_hull_meV_per_atom": 28, "magnetic_order": "none"}, "notes_on_the_results": {"notes": ["Within 1.5 eV of the Fermi level the density of states, per eV and atom and averaged over about 0.1 eV, is highest (1.24) at the upper end of that range. Within 1.5 eV of the Fermi level it is lowest (0.41) at +0.30 eV."]}, "run_times": {"this_property": ["Our DFT code, r²SCAN single point with density of states (8 atoms, 8×8×8 k-mesh, 15×15×15 k-mesh for the density of states): 21 s on 16 vCPUs (AMD EPYC)."]}}